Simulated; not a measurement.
{"formula": "SnP2O6", "space_group": "C222_1", "property": "Mössbauer parameters", "of": {"nucleus": "119Sn"}, "method": {"name": "r²SCAN", "program": "dft", "known_error": "In our tests its isomer shifts missed 27 measured ones by 0.12 mm/s on average, and its splittings were typically a quarter off, and too large for tin(II)."}, "notes": ["The parameters are for atoms at rest. Velocities are for the γ ray of 23.87 keV. The splitting has the sign of eQVzz, for the excited level's tabulated quadrupole moment Q of −132 mb (Stone, IAEA, INDC(NDS)-0833, 2021).", "The isomer shift is against CaSnO₃ or SnO₂, from the density at the nucleus by a straight line that is fitted to the measured shifts of 27 sites. How well it ranks similar crystals hasn't been tested.", "Spin–orbit coupling is left out, which can move the gradients at and beside Sn. In our tests it moved some heavy elements' by next to nothing, and Bi's in Bi₂Se₃ by over half.", "The remaining notes are on the crystal's structure and ground state.", "The gap in r²SCAN is typically 20 to 30% too narrow, by our tests."], "caution": "The crystal's structure or ground state is in some doubt; see the notes after the results.", "values": {"sites": {"Sn": {"isomer_shift_mm_per_s": 3.57, "quadrupole_splitting_mm_per_s": 1.51, "Vzz_1e21_V_per_m2": -18.0, "asymmetry": 0.2, "Vzz_axis": "at 35° to its shortest bond (to O)"}}}, "structure": {"cell": {"a": 9.207, "b": 11.366, "c": 11.266}, "sites": [["Sn", "8c", 0.1802, 0.2219, 0.0531], ["P", "4a", 0.9145, 0, 0], ["P", "4b", 0, 0.4003, 0.25], ["P", "8c", 0.2169, 0.4238, 0.8123], ["O", "8c", 0.0051, 0.1132, 0.4885], ["O", "8c", 0.0236, 0.3351, 0.1365], ["O", "8c", 0.1137, 0.3597, 0.8898], ["O", "8c", 0.1342, 0.4856, 0.2744], ["O", "8c", 0.1778, 0.1412, 0.2363], ["O", "8c", 0.1911, 0.0188, 0.6101]], "relaxed_in": "r²SCAN", "starting_structure": "a calculated one from the Alexandria database"}, "ground_state": {"method": "r²SCAN", "program": "dft", "energy_above_hull_meV_per_atom": 30, "magnetic_order": "none"}, "notes_on_the_results": {"notes": ["By Löwdin's projections, Sn's valence shell holds 1.80 s and 1.15 p electrons, of which the p orbital along the axis of Vzz holds 0.53 electrons, and the two across it 0.31 each on average. These counts move charge from anions to cations, so they compare only between sites with like neighbours, and to about 0.03 electron. In our tests such counts followed large changes of a gradient, but not always those of about 10%. In a few test crystals an s electron was worth about +3.6 mm/s of shift, and a p electron −0.4.", "The remaining notes are on the crystal's structure and ground state.", "Another structure of this formula, one from the Materials Project in space group Pbca, lies 16 meV per atom below the crystal."]}, "run_times": {"this_property": ["r²SCAN single point with electric field gradients (36 atoms, 72 k-points): 19 s on 16 vCPUs (Intel Xeon).", "r²SCAN single point (36 atoms, 72 k-points): 15 s on 16 vCPUs (AMD EPYC).", "Together these used 9.1 vCPU-minutes."]}}